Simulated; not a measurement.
{"material": "amorphous SiO₂/largely crystalline HfO₂ with an oxide layer of 75% P and 25% Zr", "family": "dipole layers between amorphous silica and largely crystalline hafnia", "design": {"dopant": "Zr", "codopant": "P", "share": 75}, "added_cations_1e14_per_cm2": {"P": 5.44, "Zr": 1.81}, "method": "Learned potentials made this structure. NEP89 quenched the two films, and PET-MAD relaxed them, and then, with every mass set to 25 u, melted the middle of the stack at 5000 K, held it at 3200 K for 4.5 ps, cooled it to 1400 K in 9 ps and then to 100 K, and relaxed it. r²SCAN at 500 eV (PAW, Γ point, dipole correction) then relaxed it for up to 12 steps, towards 0.12 eV/Å. Atoms tagged 0 stayed where the potentials put them, and those tagged 2 moved as one body. The undoped stacks' and crystalline oxides' values were calculated beforehand in the DFT code, with the same PAW files. A threshold shift is the vacuum step of a blank, which is the same stack with a layer of HfO₂, less this stack's. In trials with P alone, no chain of bonds joined the silica to the hafnia in 3 of 16 cells. The shift of such a cell is that of two separate faces with the oxide between them, and not of a bonded gate stack.", "check_against_measurements": "This method missed its check: for six elements, differences between mean shifts were 0.32 V off, where 0.25 was allowed and predicting no change gives 0.44. That supports a large change's direction, and not its size. The other quantities are unchecked. No measured shift was compared for P. No measured shift was compared for Zr.", "limits": "There is no silicon channel, gate metal or fixed charge, and the layer was put at the interface by hand. The potentials have no explicit long-range electrostatics. PET-MAD's energies favour large dipoles more than r²SCAN's do, so it probably exaggerates differences between layers. The slab's free faces can set its gap. The melt's height is fixed by an assumed volume for each oxide, which the added thickness mostly repeats.", "note": "This is one small glass. Its step scatters from glass to glass by 0.6 to 1.2 V, depending on the layer, so only the mean of many is a prediction. A state's shares are as the DFT code divides it among the atoms, and another division would give other shares.", "zero_of_the_shifts": "The blank only adds HfO₂ to HfO₂, which should shift nothing, yet its vacuum step lies 0.26 ± 0.05 V from that of the stack with no layer, for an unknown cause. So the zero of these shifts is unsure by about that much, and those from the blank were mostly more negative than the measured ones.", "threshold_shift_of_all_cells_V": {"mean": -0.471, "standard_error": 0.108, "cells": 128, "mean_from_the_stack_with_no_layer": -0.206}, "r2SCAN": {"vacuum_step_hafnia_less_silica_eV": -0.036, "slab_gap_eV": 3.945, "highest_filled_state_shares": {"Si": 0.0, "O": 0.94, "Hf": 0.01, "P": 0.04, "Zr": 0.0}, "lowest_empty_state_shares": {"Si": 0.0, "O": 0.33, "Hf": 0.18, "P": 0.01, "Zr": 0.48}, "threshold_shift_V": -0.361, "largest_force_left_eV_per_angstrom": 0.114, "dopants": {"P": {"effective_coordination_number": 3.91, "oxygen_bond_angstrom": 1.537, "share_of_its_oxygens_on_Si": 0.04, "share_of_its_oxygens_on_Hf": 0.74}, "Zr": {"effective_coordination_number": 5.02, "oxygen_bond_angstrom": 2.068, "share_of_its_oxygens_on_Si": 0.09, "share_of_its_oxygens_on_Hf": 0.73}}, "Si_O_Si_bridges": 46, "oxygens_on_one_Si": 4, "O_O_bonds": 0}, "structure_from_the_learned_potentials": {"cell_angstrom": [10.5, 10.5, 31.0], "elements": "Si O O Si Si Si Si O O Si Si O Si O O O O O O Si O O Si O O O O Si O Si O Si O O O O O O Si O O O Si O Si O Si Si O Si O Si Si O O Si O O O O O O O Si O Si O O O O O O O O O O Hf O O O O O O Hf Hf O Hf Hf Hf Hf O Hf O O Hf Hf Hf O O O O O O Hf Hf O O O O O O O Hf O O Hf O O O O O Hf O Hf O O O O O O O Hf O Hf O Hf Hf O O O Hf O Hf Hf O P O O Zr P O O O O O P O O O O O Zr O O O P O O P O P", "tags": "111001111100101010001101100110101000101010111000011100101001101101110101111211211211111112111211211121221121112122111221211122121221121121112211111111111111111111111111111", "positions_angstrom": [[1.189, 1.312, 13.739], [4.344, 4.377, 10.899], [3.151, 8.202, 11.529], [3.596, 3.694, 6.649], [5.059, 10.08, 8.469], [7.54, 4.666, 12.146], [2.091, 5.625, 14.086], [9.424, 10.296, 12.394], [9.231, 9.962, 17.916], [1.762, 7.437, 11.714], [6.963, 6.134, 8.236], [6.933, 4.547, 8.527], [9.753, 9.393, 11.049], [4.485, 0.013, 5.258], [6.14, 4.175, 12.94], [4.47, 0.942, 7.772], [2.044, 1.124, 12.385], [0.477, 1.61, 7.916], [4.698, 9.013, 7.321], [1.615, 8.083, 7.107], [3.486, 5.005, 13.406], [10.178, 5.78, 9.379], [4.222, 6.594, 6.601], [0.879, 10.382, 14.389], [7.809, 3.774, 10.828], [10.227, 4.294, 7.258], [6.672, 10.283, 8.635], [4.441, 9.118, 11.295], [4.251, 2.53, 12.803], [5.058, 1.201, 6.255], [8.675, 4.19, 13.243], [3.952, 9.093, 5.857], [10.018, 10.377, 9.772], [4.401, 7.62, 5.321], [2.312, 8.982, 5.898], [0.42, 6.954, 7.035], [0.81, 4.623, 13.896], [8.428, 6.353, 7.533], [4.306, 3.202, 9.707], [5.656, 6.439, 7.344], [1.779, 6.062, 10.798], [4.059, 3.789, 8.196], [3.541, 1.387, 11.868], [3.393, 2.014, 10.356], [7.191, 3.25, 9.417], [4.502, 2.638, 5.805], [7.608, 0.792, 7.736], [0.862, 3.185, 7.733], [8.03, 2.126, 8.608], [7.147, 7.57, 11.029], [1.668, 6.958, 13.261], [0.788, 4.922, 10.2], [9.959, 5.845, 7.774], [2.048, 3.235, 6.632], [8.453, 8.476, 10.796], [10.395, 0.1, 8.169], [6.806, 6.996, 9.559], [1.39, 3.783, 9.159], [3.802, 5.15, 6.0], [4.31, 9.581, 9.751], [4.444, 0.068, 12.021], [8.996, 0.065, 7.307], [9.192, 5.271, 16.367], [4.486, 4.105, 12.51], [0.916, 9.347, 7.908], [10.285, 3.796, 12.975], [5.784, 2.544, 9.743], [5.764, 8.241, 11.504], [6.688, 1.162, 6.42], [0.104, 4.119, 11.427], [2.917, 7.122, 7.516], [7.505, 6.246, 11.938], [4.077, 0.048, 21.653], [1.544, 0.914, 21.526], [1.366, 7.357, 20.968], [6.874, 0.267, 25.742], [5.534, 7.392, 17.975], [6.049, 1.285, 15.669], [8.804, 6.043, 24.102], [1.49, 3.655, 21.13], [4.107, 2.652, 21.444], [10.068, 4.003, 23.36], [5.836, 3.939, 15.741], [6.004, 9.872, 21.046], [1.842, 6.876, 17.388], [7.627, 1.245, 13.368], [0.655, 10.378, 19.118], [5.889, 5.862, 21.103], [0.332, 2.37, 22.388], [5.402, 5.843, 24.611], [9.286, 7.569, 21.943], [5.734, 2.298, 22.701], [5.03, 8.772, 19.615], [3.715, 9.434, 24.57], [3.14, 8.114, 20.379], [10.467, 5.919, 22.774], [7.741, 7.621, 23.395], [6.503, 6.524, 19.385], [3.796, 3.316, 17.079], [3.349, 0.352, 16.269], [6.786, 4.844, 25.585], [8.562, 2.919, 15.904], [0.506, 7.544, 23.866], [5.634, 9.886, 24.551], [0.265, 3.974, 19.606], [6.527, 5.955, 22.981], [7.548, 2.71, 23.652], [6.484, 1.464, 20.826], [9.95, 5.431, 20.757], [6.559, 8.182, 21.853], [2.126, 2.506, 23.486], [6.675, 4.025, 21.059], [2.878, 0.578, 23.314], [6.2, 7.914, 24.722], [4.514, 8.846, 16.606], [10.148, 7.398, 19.992], [0.923, 5.568, 18.545], [6.52, 0.299, 22.934], [4.76, 4.13, 23.588], [3.706, 7.883, 22.255], [3.648, 6.575, 25.113], [3.106, 4.22, 22.404], [0.787, 0.509, 17.096], [6.968, 2.632, 14.667], [8.683, 9.3, 24.013], [10.027, 0.835, 23.457], [0.358, 3.41, 16.87], [9.039, 2.43, 25.691], [0.73, 8.373, 18.435], [1.975, 5.669, 23.079], [4.595, 1.321, 24.138], [7.428, 2.804, 19.721], [3.4, 7.171, 18.535], [8.316, 0.959, 24.572], [1.559, 1.99, 18.987], [10.328, 9.303, 22.787], [8.44, 4.086, 24.786], [9.448, 2.606, 20.602], [10.227, 9.509, 20.676], [7.727, 9.68, 19.882], [2.598, 7.702, 23.869], [1.593, 9.633, 23.618], [3.164, 1.365, 20.223], [10.444, 9.612, 15.927], [7.307, 1.074, 18.271], [5.156, 4.084, 17.117], [7.339, 9.163, 13.288], [10.396, 2.235, 13.341], [2.127, 2.091, 16.786], [8.711, 6.739, 16.902], [2.492, 9.907, 19.609], [9.705, 7.627, 16.129], [3.992, 5.493, 21.044], [1.999, 8.686, 16.173], [3.607, 9.223, 14.253], [7.816, 10.123, 18.442], [6.788, 9.314, 17.598], [8.928, 3.702, 18.313], [6.057, 3.527, 18.239], [1.966, 2.199, 14.864], [2.238, 5.925, 15.662], [5.309, 0.325, 17.178], [0.53, 8.42, 11.325], [8.864, 10.286, 14.922], [8.973, 6.818, 18.389], [9.387, 3.783, 16.839], [4.881, 5.568, 17.303], [7.244, 6.886, 16.614], [3.327, 9.359, 15.671], [4.42, 1.147, 18.706], [8.236, 10.304, 13.479]]}, "structure_after_r2SCAN": {"cell_angstrom": [10.5, 10.5, 31.0], "elements": "Si O O Si Si Si Si O O Si Si O Si O O O O O O Si O O Si O O O O Si O Si O Si O O O O O O Si O O O Si O Si O Si Si O Si O Si Si O O Si O O O O O O O Si O Si O O O O O O O O O O Hf O O O O O O Hf Hf O Hf Hf Hf Hf O Hf O O Hf Hf Hf O O O O O O Hf Hf O O O O O O O Hf O O Hf O O O O O Hf O Hf O O O O O O O Hf O Hf O Hf Hf O O O Hf O Hf Hf O P O O Zr P O O O O O P O O O O O Zr O O O P O O P O P", "tags": "111001111100101010001101100110101000101010111000011100101001101101110101111211211211111112111211211121221121112122111221211122121221121121112211111111111111111111111111111", "positions_angstrom": [[1.228, 1.303, 13.626], [4.36, 4.39, 10.851], [3.166, 8.167, 11.47], [3.596, 3.694, 6.649], [5.059, 10.08, 8.469], [7.554, 4.681, 12.112], [2.125, 5.605, 14.021], [9.507, 10.252, 12.349], [9.517, 10.003, 17.659], [1.783, 7.41, 11.668], [6.963, 6.134, 8.236], [6.933, 4.547, 8.527], [9.778, 9.359, 11.006], [4.485, 0.013, 5.258], [6.159, 4.169, 12.861], [4.47, 0.942, 7.772], [2.019, 1.179, 12.23], [0.477, 1.61, 7.916], [4.698, 9.013, 7.321], [1.615, 8.083, 7.107], [3.513, 5.01, 13.332], [10.177, 5.784, 9.377], [4.222, 6.594, 6.601], [1.035, 10.322, 14.199], [7.851, 3.795, 10.802], [10.227, 4.294, 7.258], [6.672, 10.283, 8.635], [4.448, 9.109, 11.303], [4.232, 2.534, 12.728], [5.058, 1.201, 6.255], [8.686, 4.169, 13.216], [3.952, 9.093, 5.857], [10.026, 10.373, 9.758], [4.401, 7.62, 5.321], [2.312, 8.982, 5.898], [0.42, 6.954, 7.035], [0.838, 4.601, 13.86], [8.428, 6.353, 7.533], [4.331, 3.205, 9.684], [5.656, 6.439, 7.344], [1.811, 6.032, 10.765], [4.059, 3.789, 8.196], [3.54, 1.397, 11.783], [3.412, 2.006, 10.27], [7.203, 3.254, 9.413], [4.502, 2.638, 5.805], [7.608, 0.792, 7.736], [0.862, 3.185, 7.733], [8.03, 2.126, 8.608], [7.155, 7.577, 11.021], [1.662, 6.938, 13.213], [0.792, 4.922, 10.182], [9.959, 5.845, 7.774], [2.048, 3.235, 6.632], [8.456, 8.476, 10.757], [10.395, 0.1, 8.169], [6.788, 6.982, 9.566], [1.39, 3.783, 9.159], [3.802, 5.15, 6.0], [4.333, 9.562, 9.751], [4.422, 0.076, 11.99], [8.996, 0.065, 7.307], [9.509, 5.275, 16.229], [4.51, 4.098, 12.455], [0.916, 9.347, 7.908], [10.309, 3.783, 12.942], [5.807, 2.543, 9.753], [5.795, 8.267, 11.524], [6.688, 1.162, 6.42], [0.095, 4.127, 11.4], [2.917, 7.122, 7.516], [7.543, 6.262, 11.933], [4.314, -0.385, 21.324], [1.855, 0.691, 21.268], [1.751, 7.497, 20.824], [7.246, 0.045, 25.5], [5.802, 7.31, 17.796], [6.288, 1.325, 15.519], [9.176, 5.821, 23.86], [1.838, 3.424, 20.891], [4.39, 2.236, 21.37], [10.44, 3.781, 23.119], [6.143, 3.98, 15.623], [6.424, 9.719, 20.815], [2.177, 6.874, 17.31], [7.755, 1.25, 13.248], [0.882, 10.296, 18.943], [6.067, 5.692, 20.924], [0.675, 2.155, 22.147], [5.773, 5.621, 24.37], [9.657, 7.349, 21.713], [6.107, 2.135, 22.497], [5.409, 8.773, 19.319], [4.086, 9.213, 24.328], [3.551, 8.237, 20.277], [10.827, 5.699, 22.572], [8.112, 7.399, 23.154], [6.666, 6.372, 19.213], [4.063, 3.23, 16.831], [3.64, 0.265, 15.925], [7.158, 4.623, 25.344], [8.883, 2.91, 15.801], [0.878, 7.322, 23.624], [6.006, 9.664, 24.31], [0.618, 3.795, 19.354], [6.875, 5.767, 22.733], [7.92, 2.488, 23.41], [6.8, 1.323, 20.611], [10.368, 5.253, 20.579], [6.951, 8.025, 21.607], [2.498, 2.284, 23.245], [6.96, 3.87, 20.889], [3.25, 0.356, 23.072], [6.571, 7.692, 24.48], [4.749, 8.741, 16.402], [10.55, 7.203, 19.775], [1.177, 5.644, 18.491], [6.891, 0.077, 22.692], [5.132, 3.908, 23.346], [4.206, 7.454, 22.024], [4.019, 6.353, 24.872], [3.425, 3.95, 22.208], [1.108, 0.416, 16.903], [7.257, 2.678, 14.574], [9.054, 9.079, 23.771], [10.398, 0.613, 23.215], [0.609, 3.398, 16.957], [9.41, 2.208, 25.449], [0.956, 8.319, 18.183], [2.346, 5.447, 22.837], [4.966, 1.099, 23.896], [7.68, 2.716, 19.505], [3.7, 7.176, 18.499], [8.688, 0.737, 24.33], [1.875, 1.93, 18.768], [10.706, 9.071, 22.531], [8.812, 3.864, 24.545], [9.81, 2.428, 20.296], [10.469, 9.37, 20.447], [8.046, 9.594, 19.584], [2.969, 7.48, 23.628], [1.964, 9.411, 23.376], [3.441, 1.205, 19.96], [10.66, 9.552, 15.77], [7.539, 1.015, 18.031], [5.379, 4.05, 16.964], [7.419, 9.184, 13.332], [10.411, 2.221, 13.289], [2.428, 1.956, 16.613], [8.916, 6.713, 16.74], [2.759, 9.851, 19.25], [9.79, 7.647, 15.9], [4.295, 4.986, 20.738], [2.243, 8.624, 15.985], [3.839, 8.979, 14.031], [8.086, 10.075, 18.159], [7.107, 9.248, 17.291], [9.095, 3.785, 18.198], [6.265, 3.497, 18.096], [2.027, 2.181, 14.739], [2.342, 5.873, 15.583], [5.572, 0.23, 16.929], [0.543, 8.369, 11.25], [9.044, 10.349, 14.851], [9.189, 6.847, 18.223], [9.644, 3.806, 16.76], [4.99, 5.511, 17.156], [7.437, 6.729, 16.466], [3.578, 9.232, 15.439], [4.657, 1.094, 18.411], [8.344, 10.314, 13.45]]}, "run_times": ["melt and quench of 2 cells with the learned potential PET-MAD, 64 runs (171 atoms): 2,041 to 5,690 s each on 4 vCPUs (AMD EPYC, Intel Xeon).", "r²SCAN relaxation, 128 runs (171 atoms): 149 to 889 s each on 16 vCPUs (AMD EPYC, Intel Xeon).", "HSE06 single point, 4 runs (171 atoms): 454 to 640 s each on 16 vCPUs (AMD EPYC, Intel Xeon)."]}